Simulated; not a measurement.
{"material": "amorphous In₄₃Ge₂₂Sn₁₉Si₁₆ oxide", "nominal_atomic_percent": {"Ge": 7.9, "In": 15.44, "O": 64.09, "Si": 5.75, "Sn": 6.82}, "how_its_cells_were_made": "The learned potential PET-MAD-S 1.6 cooled 6 melts of about 103 atoms (starting temperature 3000 to 3600 K) at 66 to 78 K/ps, with its pressure corrected to DFT's, to 45% of their starting temperature, and then to 300 K in a few ps. VASP, in r²SCAN+rVV10 without spin, then relaxed each glass's atoms and volume at 0 K. Springs kept the hot anions from pairing. So fast a quench leaves more disorder than a real glass has, and the composition may really crystallise or unmix.", "cell": "Number 2 of 6. One cell's values scatter about the glass's.", "atoms_in_the_cell": {"Ge": 8, "In": 16, "O": 66, "Si": 6, "Sn": 7}, "structure": {"method": "A learned potential's quench, last relaxed in r²SCAN+rVV10 by our DFT code.", "cubic_cell_side_angstrom": 10.977, "positions_angstrom": {"Ge": [[6.45, 6.15, 10.44], [0.68, 4.96, 5.84], [5.39, 1.69, 10.07], [4.76, 1.95, 3.5], [5.69, 6.36, 4.73], [3.41, 5.4, 10.78], [2.04, 0.12, 7.18], [5.66, 9.34, 10.51]], "In": [[0.28, 8.19, 0.95], [7.97, 10.52, 8.94], [8.66, 4.54, 4.24], [10.95, 0.61, 9.85], [5.21, 4.69, 8.02], [9.19, 0.89, 6.35], [5.45, 1.31, 6.74], [8.0, 6.94, 7.26], [2.45, 7.82, 5.14], [2.98, 2.78, 1.16], [1.98, 3.14, 8.45], [10.71, 8.82, 6.84], [6.09, 4.82, 2.15], [9.25, 5.58, 1.27], [2.75, 7.84, 8.85], [3.06, 10.76, 1.27]], "O": [[9.9, 10.61, 7.93], [0.88, 9.24, 4.92], [8.75, 6.39, 3.21], [2.2, 6.86, 3.33], [3.67, 5.89, 9.02], [0.76, 0.63, 5.99], [4.77, 2.42, 8.58], [8.6, 5.15, 6.39], [3.02, 4.8, 1.68], [5.6, 10.04, 6.14], [5.97, 0.05, 9.71], [5.13, 6.62, 2.87], [4.4, 2.95, 4.93], [6.58, 2.79, 10.66], [7.37, 9.6, 3.04], [7.39, 0.82, 7.33], [4.33, 9.28, 9.05], [9.79, 7.54, 8.21], [2.07, 4.28, 4.74], [3.55, 7.88, 6.86], [2.05, 9.05, 1.66], [3.95, 8.98, 3.79], [3.08, 7.06, 0.3], [6.5, 3.48, 6.88], [3.49, 0.67, 6.46], [10.42, 9.94, 0.06], [4.08, 5.71, 5.11], [5.61, 7.6, 10.16], [0.81, 0.5, 3.29], [10.56, 5.25, 9.13], [9.87, 1.45, 1.76], [5.92, 6.54, 6.7], [7.03, 5.55, 8.93], [5.12, 3.01, 2.19], [1.03, 6.63, 6.25], [8.88, 0.95, 10.3], [7.33, 0.74, 1.59], [9.18, 3.9, 10.85], [1.37, 1.07, 0.78], [7.28, 6.13, 0.96], [5.81, 0.84, 4.33], [3.35, 1.21, 2.79], [8.74, 2.79, 5.63], [3.99, 1.3, 0.08], [8.14, 3.83, 2.26], [7.48, 9.35, 10.82], [6.58, 7.89, 4.72], [7.17, 8.7, 8.08], [9.69, 10.68, 4.74], [1.76, 1.02, 8.66], [6.57, 4.91, 4.27], [2.62, 3.86, 10.31], [0.27, 6.03, 1.54], [9.62, 7.11, 10.81], [8.85, 3.29, 8.28], [5.15, 5.03, 0.08], [1.03, 3.07, 2.32], [0.94, 7.51, 9.77], [4.72, 9.42, 1.06], [10.76, 4.89, 4.3], [9.12, 8.06, 5.73], [3.39, 4.04, 7.03], [0.54, 3.75, 7.02], [0.13, 2.72, 9.55], [1.58, 9.46, 7.69], [9.76, 8.96, 2.35]], "Si": [[3.55, 4.21, 5.44], [9.92, 3.78, 9.4], [0.33, 10.75, 4.63], [0.45, 1.55, 2.08], [10.47, 6.83, 9.48], [8.11, 3.67, 6.89]], "Sn": [[3.62, 7.76, 2.11], [8.68, 10.32, 1.21], [5.75, 9.77, 4.18], [1.37, 5.06, 2.85], [5.34, 8.54, 7.37], [8.6, 8.24, 3.84], [8.2, 2.32, 0.79]]}}, "density": {"method": "The volume that VASP's r²SCAN+rVV10 gave after the learned potential's quench.", "known_error": "It was 4% from the measured density (root mean square) in 45 oxide glasses and dense films.", "g_per_cm3": 5.62}, "thermal_conductivity": {"method": "Calculated by the harmonic theory of Allen and Feldman, in r²SCAN+rVV10 without spin, by our plane-wave PAW DFT code. That relaxed the cell's atoms again at its volume, to 0.003 eV/Å, and found its force constants by perturbation theory, at 500 eV and Γ. They were interpolated to 4×4×4 wavevectors, with the long-ranged forces of the Born charges. A mode's diffusivity sums its couplings to the others by the heat flux, and we gave that sum's delta function a Gaussian's standard deviation of 1.1 meV, which is four spacings of the lower half of the modes. The modes have Bose–Einstein statistics, and the structure is frozen at every temperature. Anharmonicity, the long free paths of sound waves, any electrons' heat and a film's interfaces are left out.", "known_error": "It usually reads low, and it failed its check on films. For about 55 bulk oxide glasses at room temperature, it gave a median 0.8 of the measured value, and 0.65 to 1.1 for eight in ten. About a quarter of those were measured as diffusivities, which we multiplied by our own heat capacities. For 19 oxide and nitride films the median was 0.8 too, but that range was 0.5 to 1.6, and it predicted the changes between one laboratory's films no better than assuming none. In–Zn and In–Ga–Zn oxides read 0.45 to 0.75, and no oxide of Hf or Zr could be checked. Other temperatures are nearly unchecked, and the cold values can be much lower still, as Si₃N₄'s was at 100 K.", "at_300_k_w_per_m_k": 0.7, "along_x_y_and_z_at_300_k_w_per_m_k": [0.708, 0.701, 0.692], "by_temperature_w_per_m_k": {"100 K": 0.403, "150 K": 0.528, "200 K": 0.609, "250 K": 0.663, "300 K": 0.7, "400 K": 0.745, "500 K": 0.77, "600 K": 0.785}}, "dielectric_response": {"method": "Perturbation theory in r²SCAN+rVV10 by our DFT code, on a shifted 2×2×2 mesh, with the ions' part from the harmonic modes at Γ. One soft mode can dominate that part in a cell.", "known_error": "These weren't themselves checked against measurements. In 356 oxide cells both constants were a median 2% above those of a method in VASP, whose static constant erred by about 25% against measured oxides. That one was 1.6 to 1.8 times too high for five of nine films with much La or Zr, and only 0.4 to 0.6 of the four highest measured constants, those of Nb₂O₅, SrTa₂O₆, LaLuO₃ and a bismuth borate.", "electronic_dielectric_constant": 3.73, "static_dielectric_constant": 13.2, "mean_born_charges_e": {"Ge": 3.44, "In": 3.37, "O": -1.96, "Si": 3.38, "Sn": 3.96}}, "run_times": ["r²SCAN+rVV10 relaxation, perturbation theory with a field and Allen–Feldman sums in our DFT code (103 atoms): 624 s on 16 vCPUs (AMD EPYC)."]}